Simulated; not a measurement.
{"formula": "Na4GaCl5", "space_group": "C2/m", "property": "Bader charges", "method": {"name": "r²SCAN, with Bader's analysis of the density", "program": "our DFT code", "known_error": "In our tests on over 100 crystals, our DFT code's and VASP's mean charges of an element differed by 0.01 e in the median, and by about 0.3 e at most, in perchlorates, where our DFT code's match a calculation with all the electrons."}, "notes": ["Sites are numbered by element in the order of the structure's list, and are given only where an element's atoms differ by 0.05 e or more.", "A Bader charge is not an oxidation state: in a salt it's usually smaller, and in an alloy it also counts how the atoms share the space.", "Our own script averages the atoms' charges, and gives any maximum of the density on a bond between two like atoms of a non-metal or metalloid to those atoms.", "The remaining notes are on the crystal's structure and ground state.", "The gap of a halide in r²SCAN is typically 25 to 35% too narrow, by our tests."], "values": {"mean_charges_e": {"Na": 0.88, "Ga": 0.72, "Cl": -0.85}, "charges_of_unlike_sites_e": {"Cl1": -0.88, "Cl2": -0.86, "Cl3": -0.83}, "mean_basin_volumes_Å3": {"Na": 9.3, "Ga": 22.7, "Cl": 34.5}}, "structure": {"cell": {"a": 13.43, "b": 4.008, "c": 9.946, "beta": 119.77}, "sites": [["Na", "4i", 0.2034, 0, 0.7949], ["Na", "4i", 0.404, 0, 0.6013], ["Ga", "2a", 0, 0, 0], ["Cl", "2c", 0, 0, 0.5], ["Cl", "4i", 0.204, 0, 0.3115], ["Cl", "4i", 0.3914, 0, 0.1091]], "relaxed_in": "r²SCAN", "starting_structure": "a calculated one from the Alexandria database"}, "ground_state": {"method": "r²SCAN", "program": "our DFT code", "energy_above_hull_meV_per_atom": 68, "magnetic_order": "none"}, "run_times": {"this_property": ["Our DFT code, r²SCAN single point with Bader charges (10 atoms, 189 k-points): 16 s on 4 vCPUs (Intel Xeon)."]}}